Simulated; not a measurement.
{"formula": "Ta3Al2C", "space_group": "P4_132", "property": "relaxed structure and formation energy", "method": {"name": "r²SCAN", "program": "dft", "known_error": "On alloys and other crystals with few anions or none in our tests, it missed measured formation enthalpies by 0.05 eV per atom and volumes by 1.5% on average."}, "notes": ["A learned potential took the relaxation's first steps, and DFT finished it. No distortion of lower symmetry was looked for, except any that an order of spins or orbitals brings, so the crystal may be unstable against one.", "The values with spin–orbit coupling rest on a further run, with no atom moved. All the others leave it out.", "The hull is built from a list of measured and predicted phases of these elements, in the same method. Most of those were relaxed by a learned potential and then loosely by DFT, which in a few left the potential's cell as it was.", "In our tests the cohesive energies of 22 transition metals missed by 0.4 eV per atom on average, and a compound carries its elements' errors in proportion.", "The states at the Fermi level are averaged over about 0.1 eV.", "The formation energy is relative to bcc Ta, fcc Al and graphite.", "Our list of phases has no other structure of this formula, so none was compared."], "values": {"formation_energy_eV_per_atom": -0.53, "energy_above_hull_meV_per_atom": 0, "cohesive_energy_eV_per_atom": 6.97, "band_gap_eV": 0.0, "states_at_fermi_level_per_eV_per_atom": 0.28, "unenhanced_sommerfeld_coefficient_mJ_per_K2_per_mol_of_atoms": 0.66, "density_g_per_cm3": 11.5, "volume_Å3_per_atom": 14.65, "magnetic_order": "none", "formation_energy_with_spin_orbit_eV_per_atom": -0.536, "band_gap_with_spin_orbit_eV": 0.0, "states_at_fermi_level_with_spin_orbit_per_eV_per_atom": 0.3, "dimensions_of_bonding": 3, "is_polar": false, "nearest_neighbours_Å": {"Ta–C": 2.21, "Al–Al": 2.61}, "neighbours": {"Ta": "2 C at 2.21 Å (156° apart), 6 Al (2 at 2.90, 2 at 2.93 and 2 at 3.01 Å) and 6 Ta (2 at 2.94 and 4 at 2.98 Å)", "Al": "3 Al at 2.61 Å and 9 Ta (3 at 2.90, 3 at 2.93 and 3 at 3.01 Å)", "C": "6 Ta at 2.21 Å"}, "lowest_mixture_of_other_formulas": [{"formula": "Ta2C", "space_group": "P-3m1", "share_of_atoms": 0.5, "formation_energy_eV_per_atom": -0.698, "structure_is_from": "the Materials Project"}, {"formula": "TaAl3", "space_group": "I4/mmm", "share_of_atoms": 0.4, "formation_energy_eV_per_atom": -0.369, "structure_is_from": "the Materials Project"}, {"formula": "Ta2Al", "space_group": "P4_2/mnm", "share_of_atoms": 0.1, "formation_energy_eV_per_atom": -0.302, "structure_is_from": "the Materials Project"}], "energy_above_that_mixture_meV_per_atom": -3}, "structure": {"cell": {"a": 7.059}, "sites": [["Ta", "12d", 0.125, 0.205, 0.455], ["Al", "8c", 0.0705, 0.0705, 0.0705], ["C", "4a", 0.375, 0.375, 0.375]], "relaxed_in": "r²SCAN", "before_relaxation": {"source": "a calculated one from the Materials Project", "space_group": "P4_132", "cell": {"a": 7.095}, "sites": [["Ta", "12d", 0.125, 0.2048, 0.4548], ["Al", "8c", 0.0697, 0.0697, 0.0697], ["C", "4a", 0.375, 0.375, 0.375]]}}, "notes_on_the_results": {"notes": ["The relaxed crystal is itself among the listed phases, one from the Materials Project, and the Materials Project or the COD lists a sample in its space group.", "No lower state came from starting with parallel spins."]}, "run_times": {"relaxation_and_ground_state": ["The learned potential PET-MAD, first guess at the structure, which DFT may not use (24 atoms): 11 s on 4 vCPUs (AMD EPYC).", "r²SCAN single point, 5 runs (24 atoms): from 21 s (5×5×5 k-mesh, light settings) to 1.8 min (5×5×5 k-mesh, spin-polarised, light settings) on 4 vCPUs (AMD EPYC), summing to 4.8 min.", "r²SCAN relaxation (24 atoms, 108 k-points, 4 steps): 43 s on 16 vCPUs (AMD EPYC).", "r²SCAN single point with band energies (24 atoms, 128 k-points, bands at 48 k-points): 15 s on 16 vCPUs (AMD EPYC).", "r²SCAN single point with density of states (24 atoms, 54 k-points, 432-point k-mesh for the density of states): 21 s on 16 vCPUs (AMD EPYC).", "r²SCAN+SOC single point with density of states (24 atoms, 54 k-points, 432-point k-mesh for the density of states): 77 s on 16 vCPUs (AMD EPYC).", "Together these used 62 vCPU-minutes."]}}